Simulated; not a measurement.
{"material": "Tl(0001) on B-ended ZrB₂(0001) (aluminium diboride structure)", "family": "metal films on borides", "design": {"metal": "Tl(0001)", "substrate": "ZrB2(0001):B"}, "interface": "Tl(0001) on B-ended ZrB₂(0001) (aluminium diboride structure)", "metal_structure": "hcp", "model": "A clean film on a clean face, at 0 K. It is strained to a common cell with at least six of its atoms to a layer, and never to a smaller one or a multiple of that, even where the two lattices match, so it usually meets the face at many different sites. The work of adhesion is the work to part them, or twice the metal's surface energy if that is less. The contact angle follows from it by the Young–Dupré equation.", "method": "r²SCAN+rVV10 with PAW at 450 eV, in the DFT code. The learned potential PET-MAD searched for the face's reconstruction and the film's placing, and DFT relaxed the lowest that it found, with the ceramic's lower half held and the film's outer layers rigid. There is no dipole correction. Each material's crystal and surface energy, and an insulator's band edges, were calculated once beforehand, and aren't among this design's timed runs.", "check_against_measurements": {"summary": "The work of adhesion was compared with published wetting, mostly read at second hand (Samsonov 1973, Passerone 2006 and 2007, and others). Nearly all is of liquid drops, whose works were divided by 0.78, the median ratio of the liquids' measured tensions to the calculated surface energies. On 18 pairs, changes were 1.21 J/m² off, against 1.36 for predicting none. All 18 were calculated to wet fully, though 13 were measured at over 90°, perhaps on oxidised faces. Each value is then twice the metal's surface energy, whatever the substrate. With one disputed pair, Cu on TiB₂, the method is no better than predicting no change. The height is unchecked. Those pairs are all on TiB₂, ZrB₂ and HfB₂, so the other borides are unchecked, as are films of Sb, Bi and compounds.", "properties": {"work of adhesion": {"bar": "missed, with an error in a change of 1.21 J/m² where at most 0.45 was allowed, and 55% of signs right where 80% were needed", "least_change_taken_as_resolved": "1.3 J/m²"}}}, "known_limit": "The work to part is the strained film's, while the metal's surface energy is the unstrained one. The contact angle, the cap on the work of adhesion and any interface energy therefore mix the two, and may be biased where the strain changes the film's area by over 5%, as it does in this cell. The size of that bias wasn't calculated.", "work_of_adhesion_J_per_m2": 0.94, "work_to_part_J_per_m2": 2.03, "work_to_part_before_sides_relax_J_per_m2": 2.19, "work_to_part_by_PET_MAD_J_per_m2": 1.33, "given_back_as_sides_relax_J_per_m2": {"film": 0.12, "ceramic": 0.05}, "contact_angle_degrees": 0, "metal_surface_energy_J_per_m2": 0.47, "ceramic_surface_energy_mean_of_both_faces_J_per_m2": 4.35, "first_layer_above_highest_ceramic_atom_angstrom": 2.36, "first_layer_to_nearest_ceramic_atom": {"Tl–B": {"least_angstrom": 2.5, "mean_angstrom": 2.57, "film_atoms": 7, "film_atoms_near_the_least": 7, "near_means_within_angstrom": 0.35}, "Tl–Zr": {"least_angstrom": 3.96, "mean_angstrom": 4.23, "film_atoms": 7, "film_atoms_near_the_least": 3, "near_means_within_angstrom": 0.35}}, "in_the_top_angstrom_of_a_cell_of_the_bare_face": "2 B", "area_angstrom2": 78.0, "film_principal_strains": [0.0282, 0.0282], "angle_as_laid_between_film_shortest_in_plane_bond_and_face_shortest_repeat_degrees": 19.1, "k_mesh": [3, 3, 1], "structure_relaxed_by_PET_MAD": {"cell_angstrom": [[9.492, 0.0, 0.0], [4.746, 8.22, 0.0], [0.0, 0.0, 30.657]], "elements": ["B", "B", "B", "B", "B", "B", "B", "B", "B", "B", "B", "B", "B", "B", "B", "B", "B", "B", "Zr", "Zr", "Zr", "Zr", "Zr", "Zr", "Zr", "Zr", "Zr", "B", "B", "B", "B", "B", "B", "B", "B", "B", "B", "B", "B", "B", "B", "B", "B", "B", "B", "Zr", "Zr", "Zr", "Zr", "Zr", "Zr", "Zr", "Zr", "Zr", "B", "B", "B", "B", "B", "B", "B", "B", "B", "B", "B", "B", "B", "B", "B", "B", "B", "B", "Zr", "Zr", "Zr", "Zr", "Zr", "Zr", "Zr", "Zr", "Zr", "Tl", "Tl", "Tl", "Tl", "Tl", "Tl", "Tl", "Tl", "Tl", "Tl", "Tl", "Tl", "Tl", "Tl", "Tl", "Tl", "Tl", "Tl", "Tl", "Tl", "Tl", "Tl", "Tl", "Tl", "Tl", "Tl", "Tl", "Tl"], "positions_angstrom": [[4.749, 6.384, 14.218], [1.585, 0.913, 14.236], [3.158, 3.654, 14.234], [7.918, 6.401, 14.234], [4.758, 0.918, 14.222], [6.33, 3.654, 14.232], [11.078, 6.395, 14.222], [7.918, 0.906, 14.234], [9.488, 3.659, 14.22], [6.338, 7.304, 14.232], [3.166, 1.835, 14.234], [4.754, 4.573, 14.223], [9.497, 7.308, 14.224], [6.323, 1.832, 14.223], [7.913, 4.562, 14.221], [12.658, 7.305, 14.225], [9.486, 1.823, 14.23], [11.073, 4.567, 14.225], [4.75, 8.222, 12.52], [1.583, 2.738, 12.519], [3.166, 5.478, 12.531], [7.911, 8.223, 12.519], [4.745, 2.741, 12.527], [6.332, 5.483, 12.529], [11.078, 8.223, 12.531], [7.912, 2.739, 12.529], [9.492, 5.482, 12.53], [4.747, 6.393, 10.733], [1.584, 0.914, 10.73], [3.165, 3.655, 10.732], [7.912, 6.394, 10.732], [4.749, 0.914, 10.733], [6.33, 3.654, 10.735], [11.076, 6.394, 10.734], [7.911, 0.914, 10.733], [9.492, 3.655, 10.733], [6.33, 7.306, 10.732], [3.166, 1.827, 10.731], [4.748, 4.567, 10.734], [9.494, 7.307, 10.733], [6.329, 1.827, 10.734], [7.911, 4.566, 10.734], [12.657, 7.306, 10.734], [9.492, 1.826, 10.732], [11.075, 4.567, 10.733], [0.0, 0.0, 8.962], [1.582, 2.74, 8.962], [3.164, 5.48, 8.962], [3.164, 0.0, 8.962], [4.746, 2.74, 8.962], [6.328, 5.48, 8.962], [6.328, 0.0, 8.962], [7.91, 2.74, 8.962], [9.492, 5.48, 8.962], [4.746, 6.394, 7.189], [1.582, 0.914, 7.189], [3.164, 3.654, 7.189], [7.91, 6.394, 7.189], [4.746, 0.914, 7.189], [6.328, 3.654, 7.189], [11.074, 6.394, 7.189], [7.91, 0.914, 7.189], [9.492, 3.654, 7.189], [6.327, 7.307, 7.189], [3.163, 1.826, 7.189], [4.745, 4.566, 7.189], [9.491, 7.307, 7.189], [6.327, 1.826, 7.189], [7.909, 4.566, 7.189], [12.655, 7.307, 7.189], [9.491, 1.826, 7.189], [11.073, 4.566, 7.189], [9.492, 0.0, 5.5], [11.074, 2.74, 5.5], [12.655, 5.48, 5.5], [3.164, 0.0, 5.5], [4.746, 2.74, 5.5], [6.328, 5.48, 5.5], [6.328, 0.0, 5.5], [7.91, 2.74, 5.5], [9.492, 5.48, 5.5], [11.09, 6.312, 16.698], [14.331, 7.71, 16.473], [15.408, 11.055, 16.453], [17.755, 8.456, 16.455], [13.886, 4.029, 16.673], [21.16, 9.862, 16.679], [17.227, 5.051, 16.679], [9.772, 4.796, 19.663], [13.146, 5.998, 19.66], [13.823, 9.523, 19.602], [16.524, 7.139, 19.598], [17.229, 10.676, 19.595], [19.907, 8.326, 19.649], [15.86, 3.63, 19.679], [11.091, 6.35, 22.398], [14.481, 7.525, 22.398], [15.159, 11.048, 22.398], [17.871, 8.699, 22.398], [13.803, 4.002, 22.398], [21.261, 9.873, 22.398], [17.193, 5.176, 22.398], [9.735, 4.784, 25.157], [13.125, 5.959, 25.157], [13.803, 9.482, 25.157], [16.515, 7.133, 25.157], [17.193, 10.656, 25.157], [19.905, 8.308, 25.157], [15.837, 3.61, 25.157]]}, "structure_relaxed_by_DFT": {"cell_angstrom": [[9.492, 0.0, 0.0], [4.746, 8.22, 0.0], [0.0, 0.0, 30.657]], "elements": ["B", "B", "B", "B", "B", "B", "B", "B", "B", "B", "B", "B", "B", "B", "B", "B", "B", "B", "Zr", "Zr", "Zr", "Zr", "Zr", "Zr", "Zr", "Zr", "Zr", "B", "B", "B", "B", "B", "B", "B", "B", "B", "B", "B", "B", "B", "B", "B", "B", "B", "B", "Zr", "Zr", "Zr", "Zr", "Zr", "Zr", "Zr", "Zr", "Zr", "B", "B", "B", "B", "B", "B", "B", "B", "B", "B", "B", "B", "B", "B", "B", "B", "B", "B", "Zr", "Zr", "Zr", "Zr", "Zr", "Zr", "Zr", "Zr", "Zr", "Tl", "Tl", "Tl", "Tl", "Tl", "Tl", "Tl", "Tl", "Tl", "Tl", "Tl", "Tl", "Tl", "Tl", "Tl", "Tl", "Tl", "Tl", "Tl", "Tl", "Tl", "Tl", "Tl", "Tl", "Tl", "Tl", "Tl", "Tl"], "positions_angstrom": [[4.746, 6.387, 14.224], [1.582, 0.913, 14.234], [3.153, 3.656, 14.234], [7.917, 6.401, 14.234], [4.75, 0.917, 14.226], [6.327, 3.654, 14.225], [11.073, 6.393, 14.228], [7.913, 0.903, 14.234], [9.486, 3.655, 14.224], [6.337, 7.305, 14.232], [3.16, 1.833, 14.233], [4.75, 4.57, 14.226], [9.494, 7.308, 14.222], [6.324, 1.83, 14.228], [7.909, 4.561, 14.226], [12.657, 7.303, 14.223], [9.486, 1.82, 14.232], [11.069, 4.566, 14.224], [4.749, 8.216, 12.517], [1.577, 2.738, 12.515], [3.163, 5.479, 12.528], [7.912, 8.224, 12.515], [4.741, 2.742, 12.53], [6.332, 5.482, 12.53], [11.074, 8.221, 12.529], [7.909, 2.735, 12.53], [9.491, 5.48, 12.528], [4.745, 6.393, 10.74], [1.582, 0.913, 10.739], [3.164, 3.654, 10.741], [7.91, 6.393, 10.741], [4.746, 0.913, 10.74], [6.328, 3.653, 10.741], [11.074, 6.393, 10.743], [7.909, 0.913, 10.741], [9.491, 3.654, 10.74], [6.328, 7.306, 10.74], [3.164, 1.827, 10.74], [4.747, 4.566, 10.742], [9.492, 7.307, 10.74], [6.327, 1.828, 10.742], [7.909, 4.566, 10.742], [12.656, 7.306, 10.74], [9.49, 1.827, 10.74], [11.073, 4.567, 10.74], [0.0, 0.0, 8.962], [1.582, 2.74, 8.962], [3.164, 5.48, 8.962], [3.164, 0.0, 8.962], [4.746, 2.74, 8.962], [6.328, 5.48, 8.962], [6.328, 0.0, 8.962], [7.91, 2.74, 8.962], [9.492, 5.48, 8.962], [4.746, 6.394, 7.189], [1.582, 0.914, 7.189], [3.164, 3.654, 7.189], [7.91, 6.394, 7.189], [4.746, 0.914, 7.189], [6.328, 3.654, 7.189], [11.074, 6.394, 7.189], [7.91, 0.914, 7.189], [9.492, 3.654, 7.189], [6.327, 7.307, 7.189], [3.163, 1.826, 7.189], [4.745, 4.566, 7.189], [9.491, 7.307, 7.189], [6.327, 1.826, 7.189], [7.909, 4.566, 7.189], [12.655, 7.307, 7.189], [9.491, 1.826, 7.189], [11.073, 4.566, 7.189], [9.492, 0.0, 5.5], [11.074, 2.74, 5.5], [12.655, 5.48, 5.5], [3.164, 0.0, 5.5], [4.746, 2.74, 5.5], [6.328, 5.48, 5.5], [6.328, 0.0, 5.5], [7.91, 2.74, 5.5], [9.492, 5.48, 5.5], [11.112, 6.332, 16.726], [14.315, 7.716, 16.474], [15.41, 11.093, 16.453], [17.778, 8.449, 16.458], [13.904, 4.016, 16.671], [21.167, 9.878, 16.69], [17.213, 5.066, 16.686], [9.782, 4.752, 19.46], [13.146, 6.014, 19.452], [13.765, 9.474, 19.474], [16.547, 7.115, 19.469], [17.208, 10.697, 19.465], [19.864, 8.277, 19.462], [15.85, 3.618, 19.542], [11.097, 6.36, 22.099], [14.487, 7.534, 22.099], [15.165, 11.057, 22.099], [17.877, 8.708, 22.099], [13.809, 4.011, 22.099], [21.267, 9.882, 22.099], [17.199, 5.185, 22.099], [9.741, 4.794, 24.857], [13.131, 5.968, 24.857], [13.809, 9.491, 24.857], [16.521, 7.142, 24.857], [17.199, 10.665, 24.857], [19.911, 8.317, 24.857], [15.843, 3.619, 24.857]]}, "work_of_adhesion_is_capped": "The calculated work to part is larger than the metal's own work of cohesion, so the work of adhesion is the latter. The work to part is the interface's, and a margin of under about 0.1 J/m² doesn't settle which would break first.", "run_times": ["search of a film's placings with PET-MAD (109 atoms): 49 s on 16 vCPUs (AMD EPYC).", "r²SCAN+rVV10 relaxation of a slab, 5 runs (28 to 109 atoms): 77 to 373 s each on 16 vCPUs (AMD EPYC, Intel Xeon)."]}